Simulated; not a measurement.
{"formula": "SrAgBi2", "space_group": "P4/nmm", "property": "plasma frequency and Fermi velocity", "method": {"name": "r²SCAN+rVV10", "program": "The DFT code and BoltzTraP2 26.3.1", "known_error": "In our tests on 28 metals, its plasma frequencies missed the measured ones by 13% in the median and were mostly too high, most of all in the magnets Fe and FeSn, at 1.7 and 2.6 times the measured."}, "notes": ["BoltzTraP2 interpolated the bands from 10773 irreducible k-points. The sums over the Fermi surface are at 300 K, without spin–orbit coupling. The plasma frequency is Drude's, unscreened. All electrons are taken to have one mean free path λ, which isn't calculated. Correlations that make electrons heavier are left out."], "structure": {"origin_choice": 2, "cell": {"a": 4.68, "c": 10.6}, "sites": [["Sr", "2c", 0.25, 0.25, 0.2437], ["Ag", "2a", 0.75, 0.25, 0], ["Bi", "2b", 0.75, 0.25, 0.5], ["Bi", "2c", 0.25, 0.25, 0.8355]], "relaxed_in": "r²SCAN+rVV10", "starting_structure": "a calculated one from the Alexandria database"}, "values": {"plasma_frequency_eV": 4.32, "rms_fermi_velocity_1e5_m_per_s": 6.09, "resistivity_times_mean_free_path_1e-16_ohm_m2": 18.2, "lowest_plasma_frequency_eV": 2.99, "highest_plasma_frequency_eV": 4.85, "resistivity_times_mean_free_path_along_best_axis_1e-16_ohm_m2": 15.4, "resistivity_times_mean_free_path_along_worst_axis_1e-16_ohm_m2": 29.0}, "ground_state": {"method": "r²SCAN+rVV10", "program": "dft", "energy_above_hull_meV_per_atom": 52, "magnetic_order": "none"}, "notes_on_the_results": {"notes": ["The plasma frequency is 4.85 eV in the ab plane and 2.99 along c, with a root mean square of 4.32. On their own k-mesh, these sums have 0.56 states per eV and atom at the Fermi level.", "The resistivity times λ is 15.4 × 10⁻¹⁶ Ω m² in the ab plane and 29.0 along c, with a harmonic mean of 18.2."]}, "run_times": {"this_property": ["r²SCAN+rVV10 single point with band energies (8 atoms, 196 k-points, bands at 40 k-points): 15 s on 4 vCPUs (AMD EPYC).", "r²SCAN+rVV10 single point with band energies, 20 runs (8 atoms, 196 k-points): from 10 s (bands at 105 k-points) to 47 s (bands at 1,539 k-points) on 16 vCPUs (AMD EPYC), summing to 8.4 min.", "BoltzTraP2, band interpolation and Boltzmann transport, 5 runs (8 atoms, 6 bands): from 4 s (40 irreducible k-points) to 23 s (1,470 irreducible k-points) on 4 vCPUs (AMD EPYC), summing to 50 s.", "BoltzTraP2, band interpolation and Boltzmann transport, 2 runs (8 atoms, 6 bands): 80 s (3,915 irreducible k-points) and 9.6 min (10,773 irreducible k-points) on 32 vCPUs (AMD EPYC).", "Together these used 8.1 vCPU-hours."]}}